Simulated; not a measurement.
{"formula": "CsAuNpS3", "space_group": "Cmcm", "property": "magnetic ground state among collinear orders", "method": {"name": "r²SCAN+rVV10", "program": "dft", "known_error": "On compounds of Ce, Yb and the actinides in our tests, it told rightly whether a magnet has a net moment or is an antiferromagnet in 29 of 41, and gave moments to 30 of 43 that have no magnetic order."}, "notes": ["The moments are spins alone, and a site's is that within a sphere whose radius is about 0.4 of its atom's shortest bond.", "A label such as S1 counts that element's sites, in the structure's order.", "The values with spin–orbit coupling rest on a further run, with no atom moved and the spins started along c. All the others leave it out. A small change in an actinide's spin doesn't show that the coupling matters little.", "A partly filled 5f shell has several states in r²SCAN, and a calculation can end in one that is up to 0.1 eV per atom above the lowest, with another gap and another ranking of the magnetic orders.", "The moments on neptunium are the spins alone, without the orbital moment, which opposes the spin and is usually as large or larger. The real moments on neptunium, and their order, may be quite different, or they may vanish.", "r²SCAN puts the filled 5f levels of neptunium too high and the empty ones too low, so the real gap may be much wider than r²SCAN's."], "caution": "Some of these results are doubtful; see the notes after them.", "structure": {"cell": {"a": 4.076, "b": 15.258, "c": 10.354}, "sites": [["Cs", "4c", 0, 0.2588, 0.25], ["Au", "4c", 0, 0.5508, 0.25], ["Np", "4a", 0, 0, 0], ["S", "4c", 0, 0.945, 0.25], ["S", "8f", 0, 0.3825, 0.5385]], "relaxed_in": "r²SCAN+rVV10", "starting_structure": "a calculated one from the Open Quantum Materials Database"}, "values": {"magnetic_order": "ferromagnetic", "kind_of_order_is_decided_in_this_method": false, "net_moment_μB_per_formula_unit": 3.0, "magnetisation_T": 0.22, "site_moments_μB": {"Au": -0.04, "Np": 3.0, "S1": -0.07, "S2": -0.06}, "with_spin_orbit": {"sizes_of_spin_moments_μB": {"Np": 2.84}, "net_spin_moment_μB_per_formula_unit": 2.88}, "without_it_on_the_same_k_points": {"sizes_of_spin_moments_μB": {"Np": 3.0}, "net_spin_moment_μB_per_formula_unit": 3.0}, "list_of_orders": [{"order": "spins opposed in none of the Np–Np pairs at 4.08 Å, none at 5.18 Å and all at 7.90 Å", "energy_meV_per_magnetic_atom": 0.0}, {"order": "parallel spins", "energy_meV_per_magnetic_atom": 0}, {"order": "spins opposed in none of the Np–Np pairs at 4.08 Å, half at 5.18 Å and all at 7.90 Å", "energy_meV_per_magnetic_atom": 6.1}, {"order": "spins opposed in none of the Np–Np pairs at 4.08 Å, all at 5.18 Å and all at 7.90 Å", "energy_meV_per_magnetic_atom": 12.1}]}, "ground_state": {"method": "r²SCAN+rVV10", "program": "dft", "energy_above_hull_meV_per_atom": 0}, "notes_on_the_results": {"notes": ["By their coarse meshes of k-points, the list's energies can be several meV off.", "The magnetic order is undecided, since the lowest states are too close to rank with confidence. One of them has opposed spins and no net moment, and the values are for another. The pairs that S bridges at over 140° are Np–S–Np at 5.18 Å (144°).", "This is the lowest state found from ten collinear starts. The list's distances and energies, per Np, are from rougher runs with fewer k-points, on the structure relaxed from parallel spins. With the full k-points, and relaxed only where that promised a gain, the best other state lies within 0.1 meV per Np of it. The list leaves out further states, from +12.5 up."]}}